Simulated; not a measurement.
{"formula": "K2TlPu3O12", "space_group": "R-3m", "property": "relaxed structure and formation energy", "method": {"name": "r²SCAN+U (U = 1 eV on Pu)", "program": "dft", "known_error": "On 18 oxides and halides of Np and Pu in our tests, each left out of the fit of its elements' energies, it missed measured formation enthalpies by 0.04 eV per atom on average, but, partly against estimated enthalpies, it put some halides 0.05 to 0.27 too low."}, "notes": ["A learned potential took the relaxation's first steps, and DFT finished it. No distortion of lower symmetry was looked for, except any that an order of spins or orbitals brings, so the crystal may be unstable against one.", "The values with spin–orbit coupling rest on a further run, with no atom moved and the spins started along c. All the others leave it out.", "The hull is built from a list of measured and predicted phases of these elements, in the same method. Most of those were relaxed by a learned potential and then loosely by DFT, which in a few left the potential's cell as it was.", "The energies of the metals with a U, and of O₂, F₂ and Cl₂, each have a shift that is fitted to measured formation enthalpies.", "The density takes Pu's mass number as 244.", "A label such as O1 counts that element's sites, in the structure's order.", "The formation energy is relative to bcc K, hcp Tl, Pu's fitted energy and O₂'s fitted energy.", "Our list of phases has no other structure of this formula, so none was compared.", "The moments on plutonium are the spins alone, without the orbital moment, which opposes the spin and is usually as large or larger. The real moments on plutonium, and their order, may be quite different, or they may vanish.", "Plutonium has no stable isotope, so this crystal is radioactive.", "The formation energy isn't corrected for spin–orbit coupling.", "In our tests on NpO₂ and PuO₂, the gap in r²SCAN+U was 0.9 to 1.4 eV too narrow (against the measured gaps in McCleskey et al., J. Appl. Phys. 113, 013515, 2013).", "With spin–orbit coupling a gap in r²SCAN+U is usually too narrow, so it needn't be nearer the real one than the gap without.", "r²SCAN+U can choose the wrong magnetic order, or give one to a crystal that really has none."], "caution": "Some of these results are doubtful; see the notes after them.", "values": {"formation_energy_eV_per_atom": -2.167, "energy_above_hull_meV_per_atom": 144, "band_gap_eV": 1.3, "gap_is_direct": false, "least_direct_gap_eV": 1.36, "density_g_per_cm3": 6.42, "volume_Å3_per_atom": 17.34, "magnetic_order": "ferrimagnetic", "kind_of_order_is_decided_in_this_method": false, "net_moment_μB_per_formula_unit": 1.0, "band_gap_with_spin_orbit_eV": 0.9, "dimensions_of_bonding": 3, "is_polar": false, "nearest_neighbours_Å": {"Pu–O": 1.79, "K–O": 2.79, "Tl–O": 3.01}, "neighbours": {"K": "6 O (3 at 2.79 and 3 at 3.15 Å) [3 more O at 3.65 Å]", "Tl": "12 O (6 at 3.01 and 6 at 3.03 Å)", "Pu": "6 O (2 at 1.79 and 4 at 2.12 Å, the nearest two 180° apart) [PuO₆ octahedron, uneven bonds, angles 87 to 93°]", "O1": "2 Pu at 2.12 Å (137° apart), 1 Tl at 3.03 Å and 1 K at 3.15 Å", "O2": "1 Pu at 1.79 Å, 1 K at 2.79 Å and 1 Tl at 3.01 Å"}, "shortest_distances_of_other_pairs_Å": {"Tl–Pu": 3.68, "K–K": 3.84, "Pu–Pu": 3.95}, "lowest_mixture_of_other_formulas": [{"formula": "K2Pu2O7", "space_group": "P-1", "share_of_atoms": 0.611, "formation_energy_eV_per_atom": -2.598, "structure_is_by_analogy": true}, {"formula": "PuO2", "space_group": "Fm-3m", "share_of_atoms": 0.167, "formation_energy_eV_per_atom": -3.613, "structure_is_from": "the Materials Project"}, {"formula": "Tl2O3", "space_group": "Ia-3", "share_of_atoms": 0.139, "formation_energy_eV_per_atom": -0.872, "structure_is_from": "the Materials Project"}, {"formula": "O2", "share_of_atoms": 0.083}], "energy_above_that_mixture_meV_per_atom": 144}, "structure": {"cell": {"a": 7.891, "c": 17.361}, "sites": [["K", "6c", 0, 0, 0.3895], ["Tl", "3a", 0, 0, 0], ["Pu", "9d", 0.5, 0, 0.5], ["O", "18h", 0.13, 0.87, 0.1413], ["O", "18h", 0.1304, 0.8696, 0.7344]], "relaxed_in": "r²SCAN+U (U = 1 eV on Pu)", "before_relaxation": {"source": "a calculated one from the Alexandria database", "space_group": "R-3m", "cell": {"a": 7.969, "c": 17.932}, "sites": [["K", "6c", 0, 0, 0.3833], ["Tl", "3a", 0, 0, 0], ["Pu", "9d", 0.5, 0, 0.5], ["O", "18h", 0.1287, 0.8713, 0.1459], ["O", "18h", 0.1352, 0.8648, 0.7339]]}}, "notes_on_the_results": {"notes": ["Through its 12 O, Tl shares faces with 6 Pu. Through its 6 O, Pu shares faces with 2 Tl, and corners with 4 Pu (Pu–O–Pu 137°). That count leaves out K.", "The magnetic order is undecided, since the lowest states are too close to rank with confidence.", "Occupations of the f shells' natural orbitals, out of 1 for each spin, with U = 1 eV on Pu: Pu, majority 0.99, 0.65, 0.41, 0.39, 0.28, 0.26, 0.17 and minority 0.59, 0.29 × 2, 0.22, 0.21, 0.16, 0.00. These 5f orbitals are found without spin–orbit coupling, which would mix them, so the real states are combinations of them.", "The electrons with a U may settle in several states, and this is the lowest that a search found in this cell.", "The band gap runs from the top of the valence bands at the zone-boundary point k = (0, 0, 1.5) in the minority spin to the bottom of the conduction bands at Γ in the other. The least direct gap within one spin lies at the zone-boundary point k = (0, 0, 1.5). Here k is in the reciprocal axes of the conventional cell."]}, "run_times": {"relaxation_and_ground_state": ["The learned potential PET-OMat, first guess at the structure, which DFT may not use (18 atoms): 9 s on 4 vCPUs (AMD EPYC).", "r²SCAN+U single point, 9 runs (18 atoms): from 14 s (3×3×3 k-mesh, light settings) to 62 s (3×3×3 k-mesh, spin-polarised, light settings) on 4 vCPUs, summing to 5.1 min.", "r²SCAN+U single point, 8 runs (spin-polarised): from 16 s (18 atoms, 5×5×5 k-mesh) to 1.7 min (36 atoms, 98 k-points) on 16 vCPUs, summing to 6.0 min.", "r²SCAN+U search for the lowest filling of the orbitals, 2 runs (18 atoms, 2×2×2 k-mesh, spin-polarised, light settings): 43 to 71 s each on 4 vCPUs (Intel Xeon).", "r²SCAN+U relaxation (18 atoms, 3×3×3 k-mesh, spin-polarised, 9 steps): 58 s on 16 vCPUs (Intel Xeon).", "r²SCAN+U single point with band energies, 3 runs (18 atoms, spin-polarised): from 38 s (3×3×3 k-mesh, bands at 16 k-points) to 2.4 min (196 k-points, bands at 113 k-points) on 16 vCPUs (Intel Xeon), summing to 4.2 min.", "r²SCAN+U+SOC single point with band energies, 2 runs (18 atoms, 3×3×3 k-mesh): 2.8 min (bands at 16 k-points) and 5.6 min (with a search for the band edges over many further k-points) on 16 vCPUs.", "Together these used 5.7 vCPU-hours."]}}